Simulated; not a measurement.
{"formula": "SiO2", "space_group": "Pnnm", "property": "Bader charges", "method": {"name": "r²SCAN, with Bader's analysis of the density", "program": "our DFT code", "known_error": "In our tests on over 100 crystals, our DFT code's and VASP's mean charges of an element differed by 0.01 e in the median, and by about 0.3 e at most, in perchlorates, where our DFT code's match a calculation with all the electrons."}, "notes": ["A Bader charge is not an oxidation state: in a salt it's usually smaller, and in an alloy it also counts how the atoms share the space.", "Our own script averages the atoms' charges, and gives any maximum of the density on a bond between two like atoms of a non-metal or metalloid to those atoms.", "The remaining notes are on the crystal's structure and ground state.", "The gap in r²SCAN is typically 20 to 30% too narrow, by our tests."], "caution": "The crystal's structure or ground state is in some doubt; see the notes after the results.", "structure": {"cell": {"a": 4.968, "b": 8.809, "c": 8.595}, "sites": [["Si", "8h", 0.0595, 0.1722, 0.1833], ["O", "4e", 0, 0, 0.2363], ["O", "4g", 0.0016, 0.1908, 0], ["O", "8h", 0.1307, 0.713, 0.2796]], "relaxed_in": "r²SCAN", "starting_structure": "a calculated one from the Alexandria database"}, "values": {"mean_charges_e": {"Si": 3.37, "O": -1.68}, "mean_basin_volumes_Å3": {"Si": 2.7, "O": 18.7}}, "ground_state": {"method": "r²SCAN", "program": "our DFT code", "energy_above_hull_meV_per_atom": 10, "magnetic_order": "none"}, "notes_on_the_results": {"notes": ["The basins leave out 15% of the cell, where the density is under 0.001 electrons per bohr³.", "The remaining notes are on the crystal's structure and ground state.", "The crystal lies 10 meV per atom above another structure of this formula, a measured one (COD 9005017) in space group P3_221."]}, "run_times": {"this_property": ["Our DFT code, r²SCAN single point with Bader charges (24 atoms, 108 k-points): 25 s on 16 vCPUs (Intel Xeon)."]}}